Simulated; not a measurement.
{"formula": "BaCaSn", "space_group": "Pnma", "property": "refractive index and optical absorption", "method": {"name": "r²SCAN by independent particles, moved to HSE06's gap, without excitons, local fields, phonons or spin–orbit coupling", "program": "dft", "known_error": "In our tests on 54 crystals with direct gaps over 1.2 eV, it missed the refractive index measured below the gap by 3% on average, while Abbe numbers were about a quarter too high, and absorption near the edge was often only half the measured."}, "caution": "Some of these results are doubtful; see the notes after them.", "values": {"refractive_index_at_long_wavelengths": 3.74, "electronic_permittivity": 14.0, "refractive_index_at_589_nm": 3.55, "refractive_index_at_589_nm_by_polarisation": {"along a": 3.42, "along b": 3.42, "along c": 3.87}, "birefringence_at_long_wavelengths": 0.134, "birefringence_at_589_nm": 0.453, "abbe_number": null, "onset_of_direct_absorption_at_1_per_μm_eV": 0.7, "onset_above_band_gap_eV": 0.07, "onset_of_direct_absorption_at_10_per_μm_eV": 1.39, "direct_absorption_at_589_nm_per_μm": 44, "efficiency_of_an_ideal_solar_cell_0.5_μm_thick_by_direct_absorption_percent": 19.6}, "structure": {"cell": {"a": 8.898, "b": 5.318, "c": 9.674}, "sites": [["Ba", "4c", 0.0207, 0.25, 0.1818], ["Ca", "4c", 0.1441, 0.25, 0.5728], ["Sn", "4c", 0.2768, 0.25, 0.8929]], "relaxed_in": "r²SCAN", "starting_structure": "a calculated one from the Materials Project"}, "ground_state": {"method": "r²SCAN", "program": "dft", "energy_above_hull_meV_per_atom": 0, "magnetic_order": "none"}, "notes_on_the_results": {"notes": ["Every transition is moved up by 0.14 eV, which makes the least direct gap 0.69 eV, as in HSE06. The band gap in HSE06 is 0.63 eV, and without phonons nothing is absorbed between the two.", "The transition across r²SCAN's least direct gap, at Γ, is allowed: its Kane energy 2|p|²/m is 1.42 eV, as a mean over polarisations (0.00 along a, 4.3 along b and 0.00 along c).", "Some polarisation reaches 1 per μm at 0.69 eV, and at 1.13 eV all of them do, a spread of 0.44 eV. By axis, it is first reached at 0.91 eV along a, 0.69 eV along b and 1.13 eV along c.", "Up to 8 eV, the mean ε₂, smoothed, has peaks of 17 at 1.6 eV and 17 at 2.4 eV.", "Light of 589 nm lies above the direct gap, so the index there is the real part of a complex one, which we haven't tested and which can change fast with the wavelength. The mean index doesn't rise from 656 nm to 486, where it is 3.92 and 2.76, so it has no Abbe number.", "Sunlight (AM1.5G) offers 61.3 mA/cm² above the band gap of 0.63 eV, of which a film 500 nm thick on a mirror, with no reflection at its front, absorbs 59.5 by direct transitions. With only the radiative loss of a perfect absorber with that gap, a film's efficiency would be 19.6%.", "Spin–orbit coupling, which is left out, narrows the least direct gap by 0.08 eV, and may move the onsets by as much.", "The onsets share the error of HSE06's gap. In our tests on 27 semiconductors to which it gave under 1 eV, HSE06 missed the measured gap by 0.2 eV on average.", "The remaining notes are on the crystal's structure and ground state.", "At its size, the gap in r²SCAN is typically 20 to 40% too narrow, by our tests, and can be under half the real one."]}, "run_times": {"this_property": ["HSE06 single point with band energies (12 atoms, 45 k-points, bands at 5 k-points): 35 s on 32 vCPUs (AMD EPYC).", "r²SCAN single point with independent-particle optics, 2 runs (12 atoms, 72 k-points): 24 s (1 k-point for the optics, 62 empty bands) and 11 min (117 empty bands) on 4 vCPUs (AMD EPYC).", "Together these used 62 vCPU-minutes."]}}